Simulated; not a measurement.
{"formula": "Al2B24C", "space_group": "Pnn2", "property": "electric field gradients and quadrupole couplings", "method": {"name": "r²SCAN", "program": "dft", "known_error": "In our tests on 74 crystals, 83 quadrupole couplings of various elements lay typically 10% from the measured ones, and within 25% four times in five, though small ones can be far off."}, "notes": ["The gradients are for atoms at rest. Vzz is the tensor's principal value of largest size. A coupling is the size of eQVzz/h, for the isotope's tabulated quadrupole moment Q (Stone, IAEA, INDC(NDS)-0833, 2021). A site's number counts its element's sites in the structure's order."], "caution": "Some of these results are doubtful; see the notes after them.", "structure": {"cell": {"a": 8.886, "b": 8.892, "c": 5.09}, "sites": [["Al", "2a", 0, 0, 0], ["Al", "2b", 0, 0.5, 0.3148], ["B", "4c", 0.0813, 0.2381, 0.9747], ["B", "4c", 0.0818, 0.3286, 0.6552], ["B", "4c", 0.0872, 0.779, 0.1459], ["B", "4c", 0.0927, 0.6942, 0.4731], ["B", "4c", 0.12, 0.1326, 0.6813], ["B", "4c", 0.1252, 0.887, 0.4396], ["B", "4c", 0.1749, 0.4233, 0.9601], ["B", "4c", 0.1886, 0.5981, 0.1436], ["B", "4c", 0.2287, 0.0953, 0.9736], ["B", "4c", 0.2312, 0.9263, 0.1452], ["B", "4c", 0.2416, 0.2553, 0.4727], ["B", "4c", 0.249, 0.7659, 0.6455], ["C", "2a", 0, 0, 0.5724]], "relaxed_in": "r²SCAN", "starting_structure": "a guess, made by putting other elements into another crystal's structure, and relaxing or resizing it with learned potentials"}, "values": {"sites": {"Al1": {"Vzz_1e21_V_per_m2": -1.33, "asymmetry": 0.45, "Vzz_axis": "at 90° to its shortest bond (to C)", "isotope": "27Al", "quadrupole_coupling_size_MHz": 4.72, "highest_NQR_line_MHz": 1.37}, "Al2": {"Vzz_1e21_V_per_m2": -3.69, "asymmetry": 0.84, "Vzz_axis": "at 29° to its shortest bond (to B)", "isotope": "27Al", "quadrupole_coupling_size_MHz": 13.1, "highest_NQR_line_MHz": 3.55}, "B1": {"Vzz_1e21_V_per_m2": -0.79, "asymmetry": 0.83, "isotope": "11B", "quadrupole_coupling_size_MHz": 0.776, "highest_NQR_line_MHz": 0.431}, "B2": {"Vzz_1e21_V_per_m2": 0.34, "asymmetry": 0.71, "isotope": "11B", "quadrupole_coupling_size_MHz": 0.333, "highest_NQR_line_MHz": 0.18}, "B3": {"Vzz_1e21_V_per_m2": -0.87, "asymmetry": 0.66, "isotope": "11B", "quadrupole_coupling_size_MHz": 0.85, "highest_NQR_line_MHz": 0.455}, "B4": {"Vzz_1e21_V_per_m2": 0.77, "asymmetry": 0.49, "isotope": "11B", "quadrupole_coupling_size_MHz": 0.755, "highest_NQR_line_MHz": 0.392}, "B5": {"Vzz_1e21_V_per_m2": 0.15, "asymmetry": 0.29, "isotope": "11B", "quadrupole_coupling_size_MHz": 0.151, "highest_NQR_line_MHz": 0.077}, "B6": {"Vzz_1e21_V_per_m2": -0.55, "asymmetry": 0.18, "isotope": "11B", "quadrupole_coupling_size_MHz": 0.536, "highest_NQR_line_MHz": 0.269}, "B7": {"Vzz_1e21_V_per_m2": -0.31, "asymmetry": 1.0, "isotope": "11B", "quadrupole_coupling_size_MHz": 0.299, "highest_NQR_line_MHz": 0.173}, "B8": {"Vzz_1e21_V_per_m2": 0.78, "asymmetry": 0.52, "isotope": "11B", "quadrupole_coupling_size_MHz": 0.766, "highest_NQR_line_MHz": 0.4}, "B9": {"Vzz_1e21_V_per_m2": -0.83, "asymmetry": 0.58, "isotope": "11B", "quadrupole_coupling_size_MHz": 0.815, "highest_NQR_line_MHz": 0.43}, "B10": {"Vzz_1e21_V_per_m2": -0.87, "asymmetry": 0.88, "isotope": "11B", "quadrupole_coupling_size_MHz": 0.849, "highest_NQR_line_MHz": 0.476}, "B11": {"Vzz_1e21_V_per_m2": -1.44, "asymmetry": 0.05, "isotope": "11B", "quadrupole_coupling_size_MHz": 1.41, "highest_NQR_line_MHz": 0.707}, "B12": {"Vzz_1e21_V_per_m2": -1.38, "asymmetry": 0.34, "isotope": "11B", "quadrupole_coupling_size_MHz": 1.35, "highest_NQR_line_MHz": 0.689}, "C": {"Vzz_1e21_V_per_m2": 0.71, "asymmetry": 0.38}}}, "ground_state": {"method": "r²SCAN", "program": "dft", "energy_above_hull_meV_per_atom": 57, "magnetic_order": "none"}, "notes_on_the_results": {"notes": ["By Löwdin's projections, Al1's p orbital along the axis of Vzz holds 0.45 electrons, and the two across it 0.41 each on average; Al2's p orbital along the axis of Vzz holds 0.49 electrons, and the two across it 0.41 each on average. These counts move charge from anions to cations, so they compare only between sites with like neighbours, and to about 0.03 electron. In our tests an imbalance of under 0.2 electron followed the gradient poorly.", "At B1, B2, B3, B4, B5, B6, B7, B8, B9, B10, B11, B12 and C, a coarser mesh of k-points may change the gradient by up to a quarter, or by 0.04 × 10²¹ V/m² where it is small.", "Where the asymmetry is near 1, Vzz's sign and axis say little.", "The remaining notes are on the crystal's structure and ground state.", "The crystal's relaxation began in space group Pc with 54 atoms in the primitive cell, and ended within 0.03 Å of the higher symmetry of space group Pnn2.", "The ground state's Fermi level lies about 0.7 eV above a gap of about 2.3 eV, with 4 electrons between them for every 54 atoms."]}, "run_times": {"this_property": ["r²SCAN single point with electric field gradients, 2 runs (54 atoms): 20 s (128 k-points) and 33 s (224 k-points) on 16 vCPUs (AMD EPYC).", "r²SCAN single point (54 atoms, 224 k-points): 60 s on 16 vCPUs (AMD EPYC).", "Together these used 30 vCPU-minutes."]}}